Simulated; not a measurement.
{"formula": "CsLiHgCl4", "space_group": "P2_1/m", "property": "orbital make-up of the electronic states", "method": {"name": "r²SCAN+rVV10, with Löwdin's projections of the states", "program": "our DFT code", "known_error": "In our tests on 61 crystals, our DFT code and VASP agreed within 0.05 eV on a centre and 1 point on a share nine times in ten, but another choice of orbitals often changes a share by 10 to 60% of itself, and typically moves a centre by 0.1 eV, or by 0.3 for an early metal's d and 0.7 for a metal's p."}, "notes": ["Our DFT code projects the states on free atoms' orbitals, made orthogonal by Löwdin's method, and our own script averages over energy, so counts and shares are approximate.", "A shell's centre is the mean energy of the middle 80% of its filled states, over all its element's atoms, and its marks are the means around their 10% and 90% points. Its count includes its share of the bonds, so a formally empty shell has one too.", "Energies are from the valence-band top, and states are counted down to −17 eV. A shell may have gaps between its marks, so its centre is a mean and needn't be a level. Weight in a distant band can pull a mark far out, and the centre too.", "The shares of the highest filled and the lowest empty state are means over any states that are degenerate with them. Those within 0.3 eV can differ, since a flatter band nearby can outweigh that state.", "The empty d shell of Cs isn't projected on, so the other atoms' shares take in part of that weight.", "These states are calculated without spin–orbit coupling, which would split Cs 5p and Hg 5d.", "The remaining notes are on the crystal's structure and ground state.", "The gap of a halide in r²SCAN+rVV10 is typically 25 to 35% too narrow, by our tests."], "caution": "Some of these results are doubtful; see the notes after them.", "structure": {"cell": {"a": 6.45, "b": 6.962, "c": 9.052, "beta": 102.73}, "sites": [["Cs", "2e", 0.2216, 0.25, 0.0486], ["Li", "2e", 0.1116, 0.25, 0.4924], ["Hg", "2e", 0.7326, 0.25, 0.6579], ["Cl", "2e", 0.4559, 0.25, 0.4299], ["Cl", "2e", 0.6734, 0.25, 0.9196], ["Cl", "4f", 0.046, 0.0031, 0.6922]], "relaxed_in": "r²SCAN+rVV10", "starting_structure": "a calculated one from the Alexandria database"}, "values": {"filled_shells": {"Cs 5p": {"electrons_per_atom": 6.0, "centre_eV": -6.16, "lower_mark_eV": -6.3, "upper_mark_eV": -5.5}, "Hg 5d": {"electrons_per_atom": 10.0, "centre_eV": -5.25, "lower_mark_eV": -5.6, "upper_mark_eV": -3.3}, "Cl 3p": {"electrons_per_atom": 5.7, "centre_eV": -1.3, "lower_mark_eV": -3.4, "upper_mark_eV": -0.4}}, "shares_within_0.3_eV_of_the_valence_band_top_percent": {"Cl 3p": 93, "Hg 5d": 5, "the rest": 1}, "shares_within_0.3_eV_of_the_conduction_band_bottom_percent": {"Cl 3p": 32, "Hg 5d": 1, "the rest": 67}, "shares_of_the_highest_filled_state_percent": {"Cl 3p": 94, "Hg 5d": 5, "the rest": 1}, "shares_of_the_lowest_empty_state_percent": {"Cl 3p": 28, "Hg 5d": 1, "the rest": 71}}, "ground_state": {"method": "r²SCAN+rVV10", "program": "our DFT code", "energy_above_hull_meV_per_atom": 63, "magnetic_order": "none"}, "notes_on_the_results": {"notes": ["The highest energy at which Cs 5p holds most of the states is −5.96 eV, and the next band begins 0.30 eV above that.", "The rest of the states lies in shells that aren't named, such as most elements' outer s, or in no orbital, as between the atoms. At the conduction-band bottom it is so large that the named shells are a poor description. Most metals' empty p shells aren't projected on, so their neighbours' counts and shares take in part of that weight."]}, "run_times": {"this_property": ["Our DFT code, r²SCAN+rVV10 single point with density of states (14 atoms, 48 k-points, 504-point k-mesh for the density of states): 52 s on 16 vCPUs (Intel Xeon)."]}}